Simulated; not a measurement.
{"formula": "Mg2ZnMoN4", "space_group": "I-42m", "property": "Raman spectrum", "method": {"name": "harmonic modes at Γ, from force constants, Born charges and Raman tensors by perturbation theory in r²SCAN, with Placzek's formula for a powder's areas at 532 nm and 300 K, off resonance", "program": "The DFT code, with our own scripts for the modes, their symmetries and their areas", "known_error": "In our tests on 40 insulators, half of 110 measured Raman lines were met within 1.4%, and nine in ten within 7%; the line of largest area was the one that is measured strongest in 8 of 10 crystals (whose spectra we took from memory), and no efficiency was set against a measured one."}, "notes": ["Strongest means of largest area. Widths aren't calculated, and a narrow line may stand taller.", "Only a few kinds of bond are examined in naming a mode's motion, so it may also stretch others.", "Polar modes are given at their transverse frequencies, with only the Raman area that is scattered within about 15 cm⁻¹ of those. Their longitudinal and oblique waves scatter at other frequencies, and are left out of the lines, the total and the shares.", "Stability away from Γ wasn't calculated.", "The remaining notes are on the crystal's structure and ground state.", "The gap in r²SCAN is typically 20 to 30% too narrow, by our tests."], "caution": "Some of these results are doubtful; see the notes after them.", "structure": {"cell": {"a": 4.641, "c": 9.326}, "sites": [["Mg", "4d", 0, 0.5, 0.25], ["Zn", "2a", 0, 0, 0], ["Mo", "2b", 0, 0, 0.5], ["N", "8i", 0.2316, 0.2316, 0.3846]], "relaxed_in": "r²SCAN", "starting_structure": "a calculated one from the Alexandria database"}, "values": {"lines_allowed_by_symmetry": 14, "strongest_line_cm-1": 866, "strongest_line_percent_of_area": 66, "strongest_line_efficiency_1e-9_per_cm_per_sr": 840, "total_efficiency_1e-9_per_cm_per_sr": 1300, "lines": [{"frequency_cm-1": 165, "symmetry": "B2", "area_percent_of_strongest": 1, "kinetic_energy_and_motion": "Zn 72%, Mo 22%"}, {"frequency_cm-1": 176, "symmetry": "E", "area_percent_of_strongest": 5, "kinetic_energy_and_motion": "Zn 67%, Mg 17%"}, {"frequency_cm-1": 263, "symmetry": "E", "area_percent_of_strongest": "<1", "kinetic_energy_and_motion": "Mg 43%, Mo 38%, N 16%"}, {"frequency_cm-1": 286, "symmetry": "B1", "area_percent_of_strongest": 6, "kinetic_energy_and_motion": "Mg 86%"}, {"frequency_cm-1": 330, "symmetry": "E", "area_percent_of_strongest": 1, "kinetic_energy_and_motion": "Mg 73%, N 24%"}, {"frequency_cm-1": 369, "symmetry": "B2", "area_percent_of_strongest": 4, "kinetic_energy_and_motion": "Mg 55%, Mo 25%, N 18%"}, {"frequency_cm-1": 446, "symmetry": "E", "area_percent_of_strongest": 1, "kinetic_energy_and_motion": "N 70%, Mg 26%"}, {"frequency_cm-1": 465, "symmetry": "B2", "area_percent_of_strongest": "<1", "kinetic_energy_and_motion": "N 75%, Mg 24%"}, {"frequency_cm-1": 512, "symmetry": "E", "area_percent_of_strongest": "<1", "kinetic_energy_and_motion": "N 75%, Mg 24%"}, {"frequency_cm-1": 537, "symmetry": "A1", "area_percent_of_strongest": 12, "kinetic_energy_and_motion": "N 100%"}, {"frequency_cm-1": 579, "symmetry": "B1", "area_percent_of_strongest": 19, "kinetic_energy_and_motion": "N 86%"}, {"frequency_cm-1": 690, "symmetry": "E", "area_percent_of_strongest": "<1", "kinetic_energy_and_motion": "N 83%, Mo 17%; stretches Mo–N"}, {"frequency_cm-1": 714, "symmetry": "B2", "area_percent_of_strongest": "<1", "kinetic_energy_and_motion": "N 83%, Mo 16%; stretches Mo–N"}, {"frequency_cm-1": 866, "symmetry": "A1", "area_percent_of_strongest": 100, "kinetic_energy_and_motion": "N 100%; stretches Mo–N"}], "optical_modes_by_where_symmetry_allows_them": {"Raman": "2A1 + 2B1", "Raman and infrared": "4B2 + 6E", "neither Raman nor infrared": "A2"}, "mean_electronic_permittivity": 5.65}, "ground_state": {"method": "r²SCAN", "program": "dft", "energy_above_hull_meV_per_atom": 34, "magnetic_order": "none"}, "notes_on_the_results": {"notes": ["In the vibration at 866 cm⁻¹, with the largest move of an atom taken as 0.1 Å, the first-order changes of length include +0.10 Å for Mo–N (1.86 Å long), −0.03 Å for Zn–N (2.06 Å long) and −0.04 Å for Mg–N (2.07 Å long).", "With a least direct gap of only 2.40 eV in r²SCAN, the Raman strengths are rough, and in our test a gap of 1.2 eV gave ZnO the wrong strongest line. They grow fast as a gap narrows, so any error in the gap shows in them, and a laser of 2.33 eV that is near the real gap, or above it, gives other strengths, by resonance."]}, "run_times": {"this_property": ["r²SCAN DFPT Γ-point phonons, permittivity and Born charges with their ground state (8 atoms, 128 k-points, further k-points of its own for the field's response): 18 s on 16 vCPUs (Intel Xeon).", "r²SCAN DFPT Raman tensors and χ⁽²⁾ with their ground state (8 atoms, 5×5×5 k-mesh, further k-points of its own for the field's response): 40 s on 16 vCPUs (Intel Xeon).", "Together these used 15 vCPU-minutes."]}}